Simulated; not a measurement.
{"formula": "Na2BeH4", "space_group": "Pnma", "property": "relaxed structure and formation energy", "method": {"name": "r²SCAN", "program": "dft", "known_error": "On compounds other than oxides and halides in our tests, it missed measured formation enthalpies by 0.06 eV per atom and volumes by 1.6% on average. Its competing phases and elements may have used any of our builds. Put on one zero, their energies agreed within 0.13 meV per atom in nine of ten, but about one magnetic run in fifty ended in another state."}, "notes": ["A learned potential took the relaxation's first steps, and DFT finished it. No distortion of lower symmetry was looked for, except any that an order of spins or orbitals brings, so the crystal may be unstable against one.", "The hull is built from a list of measured and predicted phases of these elements, in the same method. Most of those were relaxed by a learned potential and then loosely by DFT, which in a few left the potential's cell as it was.", "The formation energy leaves out zero-point energy, which matters with so much hydrogen.", "A label such as Na1 counts that element's sites, in the structure's order.", "The formation energy is relative to bcc Na, hcp Be and H₂ molecules.", "The gap in r²SCAN is typically 20 to 30% too narrow, by our tests."], "values": {"formation_energy_eV_per_atom": -0.308, "energy_above_hull_meV_per_atom": 0, "cohesive_energy_eV_per_atom": 2.49, "band_gap_eV": 5.03, "gap_is_direct": false, "least_direct_gap_eV": 5.19, "density_g_per_cm3": 1.35, "volume_Å3_per_atom": 10.37, "magnetic_order": "none", "dimensions_of_bonding": 3, "is_polar": false, "nearest_neighbours_Å": {"Be–H": 1.42, "Na–H": 2.29}, "neighbours": {"Na1": "9 H at 2.29 to 2.66 Å", "Na2": "10 H at 2.34 to 2.76 Å", "Be": "4 H (1 at 1.42, 2 at 1.43 and 1 at 1.44 Å) [BeH₄ tetrahedron]", "H1": "1 Be at 1.44 Å and 5 Na at 2.29 to 2.72 Å", "H2": "1 Be at 1.42 Å and 4 Na (1 at 2.34, 1 at 2.40 and 2 at 2.66 Å)", "H3": "1 Be at 1.43 Å and 5 Na at 2.37 to 2.76 Å"}, "shortest_distances_of_other_pairs_Å": {"Na–Be": 2.78, "Na–Na": 3.26}, "lowest_mixture_of_other_formulas": [{"formula": "Na3BeH5", "space_group": "I4/mcm", "share_of_atoms": 0.643, "formation_energy_eV_per_atom": -0.298, "structure_is_from": "Alexandria"}, {"formula": "NaBeH3", "space_group": "P2_12_12_1", "share_of_atoms": 0.357, "formation_energy_eV_per_atom": -0.262, "structure_is_from": "our own calculations"}], "energy_above_that_mixture_meV_per_atom": -23}, "structure": {"cell": {"a": 6.539, "b": 5.021, "c": 8.847}, "sites": [["Na", "4c", 0.0134, 0.25, 0.1855], ["Na", "4c", 0.3443, 0.25, 0.91], ["Be", "4c", 0.2694, 0.25, 0.5784], ["H", "4c", 0.1957, 0.25, 0.4246], ["H", "4c", 0.4868, 0.25, 0.5848], ["H", "8d", 0.1888, 0.0177, 0.6515]], "relaxed_in": "r²SCAN", "before_relaxation": {"source": "a guess, made by putting other elements into another crystal's structure, and relaxing or resizing it with learned potentials", "space_group": "Pnma", "cell": {"a": 6.546, "b": 5.043, "c": 8.924}, "sites": [["Na", "4c", 0.0055, 0.25, 0.1867], ["Na", "4c", 0.3428, 0.25, 0.9148], ["Be", "4c", 0.271, 0.25, 0.5837], ["H", "4c", 0.1857, 0.25, 0.4336], ["H", "4c", 0.4883, 0.25, 0.5813], ["H", "8d", 0.1956, 0.0184, 0.6592]]}}, "notes_on_the_results": {"notes": ["Through its 9 H, Na1 shares faces with 8 Na, edges with 2 Na and 3 Be, and corners with 5 Na and 3 Be. Through its 10 H, Na2 shares faces with 8 Na and 1 Be, edges with 2 Na and 3 Be, and corners with 9 Na and 1 Be. Through its 4 H, Be shares a face with 1 Na, edges with 6 Na, and corners with 4 Na.", "Another structure of this formula, one from the Materials Project in space group P2_1/m, lies 6 meV per atom above the crystal.", "No moments survive from a start with parallel spins.", "The band gap is indirect, from a point near k = (0, 0.22, 0) to the zone-boundary point k = (0, 0.5, 0.5). The least direct gap lies at a point near k = (0, 0.28, 0). Here k is in the reciprocal axes of the conventional cell."]}, "run_times": {"relaxation_and_ground_state": ["The learned potential PET-MAD, first guess at the structure, which DFT may not use (28 atoms): 15 s on 4 vCPUs (AMD EPYC).", "r²SCAN single point (28 atoms, 36 k-points, spin-polarised): 9 s on 4 vCPUs (AMD EPYC).", "r²SCAN single point (28 atoms, 120 k-points): 5 s on 16 vCPUs (AMD EPYC).", "r²SCAN relaxation (28 atoms, 36 k-points, 7 steps): 7 s on 16 vCPUs (AMD EPYC).", "r²SCAN single point with band energies, 2 runs (28 atoms, 36 k-points): 6 s (bands at 31 k-points) and 7 s (bands at 74 k-points) on 16 vCPUs (AMD EPYC).", "r²SCAN single point with band energies (28 atoms, 36 k-points, bands at 7 k-points): 6 s on 4 vCPUs (AMD EPYC).", "Together these used 8.7 vCPU-minutes."]}}